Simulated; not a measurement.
{"formula": "CuFe2Ti3(PO4)6", "space_group": "P1", "property": "band gap", "method": {"name": "HSE06, without phonons or spin–orbit coupling", "program": "dft", "known_error": "In our tests on 44 magnetic insulators of 3d metals, HSE06 missed the measured gap, mostly an edge of absorption, by 0.7 eV on average, and was usually too wide."}, "notes": ["The remaining notes are on the crystal's structure and ground state.", "r²SCAN binds monovalent Cu in oxides too weakly against divalent Cu and the metal, by about 0.1 eV for each Cu atom in our test against measurement. So it makes Cu₂O unstable against CuO and Cu, though the real one is stable.", "r²SCAN+U can choose the wrong magnetic order, or give one to a crystal that really has none.", "With a U, an order of the d orbitals can distort a crystal far more than it really does."], "caution": "The crystal's structure or ground state is in some doubt; see the notes after the results.", "structure": {"cell": {"a": 8.417, "b": 8.418, "c": 8.536, "alpha": 90.88, "beta": 119.35, "gamma": 118.56}, "sites": [["Cu", "1a", 0, 0, 0], ["Fe", "1a", 0.7081, 0.6371, 0.3486], ["Fe", "1a", 0.709, 0.1304, 0.8484], ["Ti", "1a", 0.4111, 0.7816, 0.199], ["Ti", "1a", 0.418, 0.2776, 0.7042], ["Ti", "1a", 0.9949, 0.4917, 0.492], ["P", "1a", 0.2, 0.8898, 0.8044], ["P", "1a", 0.2067, 0.3893, 0.8921], ["P", "1a", 0.4914, 0.6773, 0.5915], ["P", "1a", 0.4989, 0.188, 0.3925], ["P", "1a", 0.9022, 0.5938, 0.0911], ["P", "1a", 0.9127, 0.0896, 0.3047], ["O", "1a", 0.0171, 0.2363, 0.8944], ["O", "1a", 0.0359, 0.7284, 0.6094], ["O", "1a", 0.0733, 0.9471, 0.8372], ["O", "1a", 0.1174, 0.4688, 0.733], ["O", "1a", 0.1333, 0.6437, 0.1565], ["O", "1a", 0.1349, 0.134, 0.4716], ["O", "1a", 0.2525, 0.6128, 0.5021], ["O", "1a", 0.2969, 0.1725, 0.2435], ["O", "1a", 0.3184, 0.8244, 0.9658], ["O", "1a", 0.3281, 0.3214, 0.8537], ["O", "1a", 0.3855, 0.0497, 0.7927], ["O", "1a", 0.3864, 0.5526, 0.0853], ["O", "1a", 0.5121, 0.0194, 0.3402], ["O", "1a", 0.5117, 0.5147, 0.6583], ["O", "1a", 0.5278, 0.1889, 0.5871], ["O", "1a", 0.5345, 0.692, 0.4334], ["O", "1a", 0.6384, 0.8678, 0.745], ["O", "1a", 0.6965, 0.3839, 0.431], ["O", "1a", 0.7331, 0.8941, 0.2856], ["O", "1a", 0.7369, 0.3942, 0.9335], ["O", "1a", 0.8657, 0.7436, 0.0285], ["O", "1a", 0.8699, 0.5678, 0.2566], ["O", "1a", 0.8848, 0.2461, 0.355], ["O", "1a", 0.8903, 0.0873, 0.1164]], "relaxed_in": "r²SCAN+U (U = 2.5 eV on Fe and 1.4 eV on Ti)", "starting_structure": "a calculated one from the Materials Project"}, "values": {"band_gap_eV": 2.36, "gap_type": "direct", "valence_top_at": "Γ", "conduction_bottom_at": "Γ", "least_direct_gap_eV": 2.36, "sizes_of_the_largest_moments_within_atomic_spheres_μB": {"Fe": 3.55, "Cu": 0.82}}, "ground_state": {"method": "r²SCAN+U", "program": "dft", "energy_above_hull_meV_per_atom": 33, "band_gap_eV": 1.08, "magnetic_order": "ferrimagnetic", "kind_of_order_is_decided_in_this_method": false}, "notes_on_the_results": {"notes": ["Both edges belong to the minority spin.", "The remaining notes are on the crystal's structure and ground state.", "The crystal's relaxation began in space group R3 with 36 atoms in the primitive cell, and didn't keep that symmetry.", "The magnetic order is undecided, since the lowest states are too close to rank with confidence."]}, "run_times": {"this_property": ["HSE06 single point with band energies (36 atoms, 3×3×3 k-mesh, bands at 7 k-points, spin-polarised): 24 min on 32 vCPUs (AMD EPYC)."]}}